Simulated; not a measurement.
{"formula": "YbS", "space_group": "Fm-3m", "property": "the optical frequencies, with the atoms that move in each", "method": {"name": "lattice dynamics at Γ, starting from the crystal as relaxed in PBE", "program": "our DFT code", "run_in": "PBE", "as_run": ["Our DFT code calculated the vibrations at Γ by perturbation theory in PBE, for the relaxed crystal."], "in_general": "The harmonic frequencies at the zone centre of the primitive cell are calculated in the ground state's own method and magnetic order, for a metal or an insulator. They leave out the longitudinal shift, anharmonicity and the rest of the zone, so they can't show that a crystal is stable. Against 15 or more crystals' measurements, r²SCAN's and HSE06's highest frequency was typically 2 or 3% off, more if soft. Our DFT code gives the force constants, or VASP the forces on displaced atoms, from which our own scripts take them. The scripts impose the crystal's symmetry and the acoustic sum rule, and find the modes."}, "notes": ["Our DFT code calculated the vibrations at Γ by perturbation theory in PBE, for the relaxed crystal."], "structure": {"cell": {"a": 5.582}, "sites": [["Yb", "4a", 0, 0, 0], ["S", "4b", 0.5, 0.5, 0.5]], "relaxed_in": "PBE", "starting_structure": "a measured one from the Crystallography Open Database"}, "values": {"lowest_optical_vibration_at_Γ_in_cm⁻¹": 215, "highest_vibration_at_Γ_without_the_longitudinal_shift_in_cm⁻¹": 215}, "notes_on_the_results": {"notes": ["Optical vibrations at Γ in cm⁻¹: 215 (×3). Its kinetic energy is 84% S and 16% Yb.", "Each element's frequency in cm⁻¹, if one of its atoms moved in every primitive cell, all in step, with the other atoms held, as a root mean square over sites and directions: Yb 85 and S 197. That leaves out the forces between an atom and its own copies, the nearest 3.9 Å away, so an atom that moved alone could be far faster. The root mean square of all the frequencies at Γ, with the three acoustic ones as zero, is 152 cm⁻¹."]}, "run_times": {"this_calculation": ["Our DFT code, PBE DFPT Γ-point phonons with their ground state (2 atoms, 17×17×17 k-mesh): 22 s on 4 vCPUs (Intel Xeon)."]}}